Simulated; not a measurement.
{"formula": "Na3Ag3CuCl8", "space_group": "C2/m", "property": "relaxed structure and formation energy", "method": {"name": "r²SCAN", "program": "dft", "known_error": "On oxides and halides in our tests, it missed measured formation enthalpies by 0.07 eV per atom and volumes by 1% on average. Its competing phases and elements may have used any of our builds. Put on one zero, their energies agreed within 0.13 meV per atom in nine of ten, but about one magnetic run in fifty ended in another state."}, "notes": ["A learned potential took the relaxation's first steps, and DFT finished it. No distortion of lower symmetry was looked for, except any that an order of spins or orbitals brings, so the crystal may be unstable against one.", "The hull is built from a list of measured and predicted phases of these elements, in the same method. Most of those were relaxed by a learned potential and then loosely by DFT, which in a few left the potential's cell as it was.", "In our tests the cohesive energies of 22 transition metals missed by 0.4 eV per atom on average, and a compound carries its elements' errors in proportion.", "A label such as Na1 counts that element's sites, in the structure's order.", "The formation energy is relative to bcc Na, fcc Ag, fcc Cu and Cl₂ molecules.", "Our list of phases has no other structure of this formula, so none was compared.", "r²SCAN binds monovalent Cu in halides too weakly against divalent Cu and the metal, by 0.3 to 0.5 eV for each Cu atom in our tests against measurement. So it makes the real CuCl, CuBr and CuI unstable, and halides with less Cu too stable.", "Its gap is called direct or indirect in the zone of the magnetic cell, which is twice as large as the crystal's primitive cell and folds its bands.", "r²SCAN can choose the wrong magnetic order, or give one to a crystal that really has none."], "caution": "Some of these results are doubtful; see the notes after them.", "structure": {"cell": {"a": 13.58, "b": 7.826, "c": 7.706, "beta": 123.92}, "sites": [["Na", "2a", 0, 0, 0], ["Na", "4f", 0.25, 0.25, 0.5], ["Ag", "2d", 0, 0.5, 0.5], ["Ag", "4e", 0.25, 0.25, 0], ["Cu", "2b", 0, 0.5, 0], ["Cl", "4i", 0.2432, 0, 0.7527], ["Cl", "4i", 0.2488, 0, 0.2507], ["Cl", "8j", 0.0021, 0.2902, 0.2158]], "relaxed_in": "r²SCAN", "before_relaxation": {"source": "a calculated one from the Alexandria database", "space_group": "C2/m", "cell": {"a": 13.908, "b": 7.926, "c": 7.715, "beta": 123.12}, "sites": [["Na", "2a", 0, 0, 0], ["Na", "4f", 0.25, 0.25, 0.5], ["Ag", "2d", 0, 0.5, 0.5], ["Ag", "4e", 0.25, 0.25, 0], ["Cu", "2b", 0, 0.5, 0], ["Cl", "4i", 0.2419, 0, 0.759], ["Cl", "4i", 0.2446, 0, 0.246], ["Cl", "8j", 0.0048, 0.2925, 0.2202]]}}, "values": {"formation_energy_eV_per_atom": -1.225, "energy_above_hull_meV_per_atom": 22, "cohesive_energy_eV_per_atom": 2.97, "band_gap_eV": 0.43, "gap_is_direct": false, "least_direct_gap_eV": 0.46, "density_g_per_cm3": 3.61, "volume_Å3_per_atom": 22.66, "magnetic_order": "antiferromagnetic", "kind_of_order_is_decided_in_this_method": true, "net_moment_μB_per_formula_unit": 0.0, "dimensions_of_bonding": 3, "is_polar": false, "nearest_neighbours_Å": {"Cu–Cl": 2.33, "Ag–Cl": 2.7, "Na–Cl": 2.74}, "neighbours": {"Na1 and Na2": "6 Cl at 2.74 to 2.83 Å [NaCl₆ octahedron, angles 72 to 108°]", "Ag1 and Ag2": "6 Cl at 2.70 to 2.87 Å [AgCl₆ octahedron, angles 73 to 107°]", "Cu": "6 Cl (4 at 2.33 and 2 at 2.89 Å) [CuCl₆ octahedron, uneven bonds]", "Cl1": "2 Ag at 2.70 Å, 2 Na at 2.80 Å and 1 Cu at 2.89 Å", "Cl2": "3 Na (2 at 2.74 and 1 at 2.80 Å) and 3 Ag (2 at 2.76 and 1 at 2.83 Å)", "Cl3": "1 Cu at 2.33 Å, 2 Ag at 2.75 and 2.87 Å and 2 Na at 2.81 and 2.83 Å"}, "shortest_distances_of_other_pairs_Å": {"Na–Ag": 3.85, "Ag–Cu": 3.85, "Na–Na": 3.91, "Na–Cu": 3.91, "Ag–Ag": 3.91}, "lowest_mixture_of_other_formulas": [{"formula": "AgCl", "space_group": "Fm-3m", "share_of_atoms": 0.4, "formation_energy_eV_per_atom": -0.642, "structure_is_from": "the Materials Project"}, {"formula": "NaCl", "space_group": "Fm-3m", "share_of_atoms": 0.4, "formation_energy_eV_per_atom": -2.098, "structure_is_from": "the Materials Project"}, {"formula": "CuCl2", "space_group": "C2/m", "share_of_atoms": 0.2, "formation_energy_eV_per_atom": -0.755, "structure_is_from": "the Materials Project"}], "energy_above_that_mixture_meV_per_atom": 22}, "notes_on_the_results": {"notes": ["Through its 6 Cl, each Na shares edges with 4 Na, 4 Ag and 2 Cu, and corners with 6 Ag. Through its 6 Cl, each Ag shares edges with 4 Na, 4 Ag and 2 Cu, and corners with 6 Na. Through its 6 Cl, Cu shares edges with 6 Na and 6 Ag.", "Without a U, the gap in r²SCAN of a compound with moments on an open d shell can be several times too narrow."]}, "run_times": {"relaxation_and_ground_state": ["The learned potential PET-MAD, first guess at the structure, which DFT may not use (15 atoms): 13 s on 4 vCPUs (AMD EPYC).", "r²SCAN single point, 5 runs (15 atoms): from 15 s (48 k-points, light settings) to 30 s (48 k-points, spin-polarised, light settings) on 4 vCPUs (Intel Xeon), summing to 2.0 min.", "r²SCAN single point, 8 runs (spin-polarised): from 15 s (30 atoms, 24 k-points, light settings) to 49 s (30 atoms, 64 k-points) on 16 vCPUs (Intel Xeon), summing to 3.2 min.", "r²SCAN relaxation (15 atoms, 60 k-points, spin-polarised, 4 steps): 15 s on 16 vCPUs (Intel Xeon).", "r²SCAN single point with band energies, 2 runs (30 atoms, 64 k-points, spin-polarised): 61 s (bands at 37 k-points) and 2.9 min (bands at 139 k-points) on 16 vCPUs (Intel Xeon).", "Together these used 2.1 vCPU-hours."]}}